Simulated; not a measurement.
{"material": "Mg(0001) on Ti-ended Ti₅Si₃(10−11) (Mn₅Si₃ structure)", "family": "metal films on silicides and a germanide", "design": {"metal": "Mg(0001)", "substrate": "Ti5Si3(10-11):Ti"}, "interface": "Mg(0001) on Ti-ended Ti₅Si₃(10−11) (Mn₅Si₃ structure)", "metal_structure": "hcp", "model": "A clean film on a clean face, at 0 K. It is strained to a common cell with at least six of its atoms to a layer, and never to a smaller one or a multiple of that, even where the two lattices match, so it usually meets the face at many different sites. The work of adhesion is the work to part them, or twice the metal's surface energy if that is less. The contact angle follows from it by the Young–Dupré equation.", "method": "r²SCAN+rVV10 with PAW at 450 eV, in the DFT code. The learned potential PET-MAD searched for the face's reconstruction and the film's placing, and DFT relaxed the lowest that it found, with the ceramic's lower half held and the film's outer layers rigid. There is no dipole correction. Each material's crystal and surface energy, and an insulator's band edges, were calculated once beforehand, and aren't among this design's timed runs.", "check_against_measurements": {"summary": "No measurement of wetting was found for these crystals, so the values are unchecked. On insulating oxides and halides, the same method's changes were 0.73 J/m² off, against 0.84 for predicting none.", "properties": {}}, "warnings": ["This face's ending names its highest atoms, or an ionic crystal's highest cation, which needn't make up its whole outer plane.", "To fit the cell, the film is strained by over 7% in one direction, far more than a thick film would hold. The work to part is that strained film's, while the metal's surface energy, which sets the contact angle and caps the work of adhesion, is the unstrained one."], "caution": "Some of these results are doubtful; see the notes after them.", "work_of_adhesion_J_per_m2": 1.33, "work_to_part_J_per_m2": 2.14, "work_to_part_before_sides_relax_J_per_m2": 2.49, "work_to_part_by_PET_MAD_J_per_m2": 1.96, "given_back_as_sides_relax_J_per_m2": {"film": 0.29, "ceramic": 0.07}, "contact_angle_degrees": 0, "metal_surface_energy_J_per_m2": 0.66, "ceramic_surface_energy_mean_of_both_faces_J_per_m2": 2.6, "first_layer_above_highest_ceramic_atom_angstrom": 1.8, "first_layer_to_nearest_ceramic_atom": {"Mg–Ti": {"least_angstrom": 2.8, "mean_angstrom": 2.93, "film_atoms": 13, "film_atoms_near_the_least": 13, "near_means_within_angstrom": 0.35}, "Mg–Si": {"least_angstrom": 2.62, "mean_angstrom": 3.14, "film_atoms": 13, "film_atoms_near_the_least": 8, "near_means_within_angstrom": 0.35}}, "in_the_top_angstrom_of_a_cell_of_the_bare_face": "5 Ti and 2 Si", "area_angstrom2": 122.1, "film_principal_strains": [0.0722, -0.0025], "angle_as_laid_between_film_shortest_in_plane_bond_and_face_shortest_repeat_degrees": 11.4, "k_mesh": [3, 2, 1], "crystals": ["Ti₅Si₃ is indexed in P63/mcm, with a = 7.432 Å, c = 5.100 Å, as DFT relaxed it. It started from the Crystallography Open Database's entry 1541130, which PET-MAD relaxed first."], "structure_relaxed_by_PET_MAD": {"cell_angstrom": [[5.95, 6.771, 0.0], [-12.077, 6.771, 0.0], [0.0, 0.0, 31.669]], "elements": ["Ti", "Ti", "Ti", "Ti", "Si", "Si", "Ti", "Ti", "Ti", "Ti", "Si", "Si", "Ti", "Ti", "Si", "Si", "Ti", "Ti", "Ti", "Ti", "Si", "Si", "Ti", "Ti", "Ti", "Ti", "Si", "Si", "Ti", "Ti", "Si", "Si", "Ti", "Ti", "Ti", "Ti", "Si", "Si", "Ti", "Ti", "Ti", "Ti", "Si", "Si", "Ti", "Ti", "Si", "Si", "Ti", "Ti", "Ti", "Ti", "Si", "Si", "Ti", "Ti", "Ti", "Ti", "Si", "Si", "Ti", "Ti", "Si", "Si", "Ti", "Ti", "Ti", "Ti", "Si", "Si", "Ti", "Ti", "Ti", "Ti", "Si", "Si", "Ti", "Ti", "Si", "Si", "Ti", "Ti", "Ti", "Ti", "Si", "Si", "Ti", "Ti", "Ti", "Ti", "Si", "Si", "Ti", "Ti", "Si", "Si", "Mg", "Mg", "Mg", "Mg", "Mg", "Mg", "Mg", "Mg", "Mg", "Mg", "Mg", "Mg", "Mg", "Mg", "Mg", "Mg", "Mg", "Mg", "Mg", "Mg", "Mg", "Mg", "Mg", "Mg", "Mg", "Mg", "Mg", "Mg", "Mg", "Mg", "Mg", "Mg", "Mg", "Mg", "Mg", "Mg", "Mg", "Mg", "Mg", "Mg", "Mg", "Mg", "Mg", "Mg", "Mg", "Mg", "Mg", "Mg", "Mg", "Mg", "Mg", "Mg"], "positions_angstrom": [[-6.763, 3.982, 16.655], [2.437, 4.208, 16.548], [-1.904, 3.943, 16.317], [-4.887, 10.877, 16.488], [-6.799, 6.608, 16.294], [2.078, 6.67, 16.275], [-4.232, 6.082, 16.282], [4.721, 6.31, 16.281], [-2.876, 8.886, 15.775], [0.308, 2.191, 15.813], [-10.742, 6.565, 15.891], [-1.758, 6.455, 15.834], [0.121, 8.259, 15.623], [-8.752, 8.377, 15.732], [-4.403, 3.64, 15.441], [-7.334, 10.543, 15.455], [-8.756, 5.239, 14.862], [0.254, 5.21, 14.818], [-2.75, 1.781, 14.801], [-5.748, 8.565, 14.912], [-1.237, 10.054, 14.209], [1.889, 3.314, 14.2], [-5.755, 5.495, 14.198], [3.287, 5.574, 14.195], [-2.763, 4.815, 13.824], [-5.76, 11.673, 13.848], [-0.725, 0.536, 13.887], [-3.836, 7.246, 13.883], [-1.256, 7.574, 13.5], [-10.213, 7.6, 13.544], [1.323, 7.174, 13.44], [-7.645, 7.193, 13.502], [-3.571, 9.613, 12.866], [-0.467, 2.868, 12.876], [-4.964, 2.853, 12.833], [-7.959, 9.649, 12.875], [-3.838, 12.108, 12.27], [-0.787, 5.326, 12.26], [-7.214, 4.926, 12.17], [1.814, 4.928, 12.157], [3.283, 7.617, 11.848], [-5.733, 7.605, 11.845], [-4.637, 5.183, 11.836], [4.4, 5.2, 11.845], [-2.718, 6.934, 11.51], [-11.709, 6.952, 11.517], [-1.334, 9.168, 11.428], [1.758, 2.404, 11.446], [-2.664, 3.892, 10.842], [-5.728, 10.663, 10.842], [0.312, 7.279, 10.842], [-8.702, 7.279, 10.842], [-1.046, 1.991, 10.234], [-4.109, 8.762, 10.234], [-2.729, 11.002, 10.189], [0.335, 4.232, 10.189], [-5.611, 3.558, 9.853], [-8.675, 10.329, 9.853], [-6.757, 5.976, 9.799], [2.257, 5.976, 9.799], [-4.151, 6.239, 9.484], [4.862, 6.239, 9.484], [-4.619, 12.629, 9.426], [-1.555, 5.858, 9.426], [2.596, 8.317, 8.8], [-6.418, 8.317, 8.8], [-1.872, 8.34, 8.846], [1.192, 1.57, 8.846], [-3.726, 3.977, 8.15], [-6.789, 10.748, 8.15], [-4.187, 10.36, 8.166], [-1.124, 3.589, 8.166], [-8.678, 6.296, 7.784], [0.336, 6.296, 7.784], [-1.553, 10.703, 7.892], [1.511, 3.932, 7.892], [-5.612, 5.69, 7.456], [3.402, 5.69, 7.456], [-1.098, 1.095, 7.441], [-4.162, 7.866, 7.441], [0.352, 9.311, 6.953], [-8.661, 9.311, 6.953], [-5.584, 12.683, 6.923], [-2.52, 5.912, 6.923], [1.961, 7.46, 6.247], [-7.053, 7.46, 6.247], [-2.552, 2.793, 6.05], [-5.615, 9.564, 6.05], [-2.42, 9.091, 6.084], [0.644, 2.32, 6.084], [-3.617, 11.328, 5.814], [-0.553, 4.557, 5.814], [-7.057, 4.899, 5.5], [1.957, 4.899, 5.5], [-4.392, 4.437, 5.65], [-7.456, 11.208, 5.65], [-2.954, 19.564, 18.771], [-7.386, 15.576, 18.455], [-10.436, 15.911, 17.948], [-5.98, 18.802, 18.029], [-9.106, 18.592, 18.794], [-12.136, 19.062, 18.858], [-15.079, 17.145, 18.718], [-7.662, 21.423, 18.245], [-11.118, 21.809, 18.045], [-14.89, 19.9, 18.009], [-17.762, 19.771, 18.616], [-13.419, 23.738, 18.192], [-4.215, 15.85, 18.551], [-7.256, 13.829, 21.132], [-5.912, 17.01, 20.989], [-9.126, 16.395, 20.987], [-4.63, 20.228, 21.07], [-7.603, 19.68, 21.076], [-10.812, 19.106, 21.322], [-14.189, 18.658, 21.134], [-12.357, 16.17, 20.742], [-9.592, 22.046, 21.023], [-12.912, 21.611, 20.805], [-16.152, 21.057, 21.072], [-17.435, 17.799, 20.899], [-2.723, 17.46, 21.027], [-2.7, 19.394, 23.607], [-7.291, 15.748, 23.607], [-10.522, 15.228, 23.607], [-5.932, 18.873, 23.607], [-9.162, 18.352, 23.607], [-12.394, 17.832, 23.607], [-15.625, 17.311, 23.607], [-7.803, 21.478, 23.607], [-11.034, 20.957, 23.607], [-14.265, 20.436, 23.607], [-17.496, 19.915, 23.607], [-12.906, 23.561, 23.607], [-4.06, 16.269, 23.607], [-7.12, 13.839, 26.169], [-5.761, 16.964, 26.169], [-8.992, 16.443, 26.169], [-4.401, 20.089, 26.169], [-7.632, 19.568, 26.169], [-10.864, 19.047, 26.169], [-14.095, 18.526, 26.169], [-12.223, 15.922, 26.169], [-9.504, 22.172, 26.169], [-12.735, 21.651, 26.169], [-15.966, 21.13, 26.169], [-17.326, 18.005, 26.169], [-2.53, 17.484, 26.169]]}, "structure_relaxed_by_DFT": {"cell_angstrom": [[5.95, 6.771, 0.0], [-12.077, 6.771, 0.0], [0.0, 0.0, 31.669]], "elements": ["Ti", "Ti", "Ti", "Ti", "Si", "Si", "Ti", "Ti", "Ti", "Ti", "Si", "Si", "Ti", "Ti", "Si", "Si", "Ti", "Ti", "Ti", "Ti", "Si", "Si", "Ti", "Ti", "Ti", "Ti", "Si", "Si", "Ti", "Ti", "Si", "Si", "Ti", "Ti", "Ti", "Ti", "Si", "Si", "Ti", "Ti", "Ti", "Ti", "Si", "Si", "Ti", "Ti", "Si", "Si", "Ti", "Ti", "Ti", "Ti", "Si", "Si", "Ti", "Ti", "Ti", "Ti", "Si", "Si", "Ti", "Ti", "Si", "Si", "Ti", "Ti", "Ti", "Ti", "Si", "Si", "Ti", "Ti", "Ti", "Ti", "Si", "Si", "Ti", "Ti", "Si", "Si", "Ti", "Ti", "Ti", "Ti", "Si", "Si", "Ti", "Ti", "Ti", "Ti", "Si", "Si", "Ti", "Ti", "Si", "Si", "Mg", "Mg", "Mg", "Mg", "Mg", "Mg", "Mg", "Mg", "Mg", "Mg", "Mg", "Mg", "Mg", "Mg", "Mg", "Mg", "Mg", "Mg", "Mg", "Mg", "Mg", "Mg", "Mg", "Mg", "Mg", "Mg", "Mg", "Mg", "Mg", "Mg", "Mg", "Mg", "Mg", "Mg", "Mg", "Mg", "Mg", "Mg", "Mg", "Mg", "Mg", "Mg", "Mg", "Mg", "Mg", "Mg", "Mg", "Mg", "Mg", "Mg", "Mg", "Mg"], "positions_angstrom": [[-6.761, 3.983, 16.567], [2.452, 4.171, 16.497], [-1.909, 3.898, 16.221], [-4.867, 10.851, 16.437], [-6.836, 6.612, 16.27], [2.027, 6.647, 16.293], [-4.268, 6.068, 16.211], [4.697, 6.331, 16.24], [-2.88, 8.838, 15.757], [0.303, 2.146, 15.785], [-10.754, 6.547, 15.903], [-1.76, 6.426, 15.904], [0.102, 8.255, 15.592], [-8.774, 8.375, 15.686], [-4.397, 3.619, 15.428], [-7.326, 10.53, 15.454], [-8.775, 5.229, 14.84], [0.234, 5.209, 14.798], [-2.784, 1.741, 14.77], [-5.763, 8.554, 14.905], [-1.285, 10.036, 14.163], [1.839, 3.308, 14.166], [-5.783, 5.468, 14.188], [3.266, 5.567, 14.184], [-2.782, 4.818, 13.787], [-5.782, 11.667, 13.815], [-0.742, 0.535, 13.87], [-3.865, 7.238, 13.851], [-1.284, 7.552, 13.499], [-10.227, 7.581, 13.532], [1.294, 7.166, 13.417], [-7.656, 7.192, 13.493], [-3.59, 9.608, 12.847], [-0.493, 2.868, 12.862], [-4.982, 2.844, 12.822], [-7.979, 9.648, 12.882], [-3.848, 12.1, 12.263], [-0.794, 5.325, 12.255], [-7.226, 4.924, 12.159], [1.802, 4.925, 12.148], [3.281, 7.611, 11.851], [-5.733, 7.604, 11.849], [-4.645, 5.172, 11.829], [4.392, 5.188, 11.84], [-2.73, 6.93, 11.499], [-11.722, 6.945, 11.51], [-1.332, 9.161, 11.433], [1.764, 2.4, 11.457], [-2.664, 3.892, 10.842], [-5.728, 10.663, 10.842], [0.312, 7.279, 10.842], [-8.702, 7.279, 10.842], [-1.046, 1.991, 10.234], [-4.109, 8.762, 10.234], [-2.729, 11.002, 10.189], [0.335, 4.232, 10.189], [-5.611, 3.558, 9.853], [-8.675, 10.329, 9.853], [-6.757, 5.976, 9.799], [2.257, 5.976, 9.799], [-4.151, 6.239, 9.484], [4.862, 6.239, 9.484], [-4.619, 12.629, 9.426], [-1.555, 5.858, 9.426], [2.596, 8.317, 8.8], [-6.418, 8.317, 8.8], [-1.872, 8.34, 8.846], [1.192, 1.57, 8.846], [-3.726, 3.977, 8.15], [-6.789, 10.748, 8.15], [-4.187, 10.36, 8.166], [-1.124, 3.589, 8.166], [-8.678, 6.296, 7.784], [0.336, 6.296, 7.784], [-1.553, 10.703, 7.892], [1.511, 3.932, 7.892], [-5.612, 5.69, 7.456], [3.402, 5.69, 7.456], [-1.098, 1.095, 7.441], [-4.162, 7.866, 7.441], [0.352, 9.311, 6.953], [-8.661, 9.311, 6.953], [-5.584, 12.683, 6.923], [-2.52, 5.912, 6.923], [1.961, 7.46, 6.247], [-7.053, 7.46, 6.247], [-2.552, 2.793, 6.05], [-5.615, 9.564, 6.05], [-2.42, 9.091, 6.084], [0.644, 2.32, 6.084], [-3.617, 11.328, 5.814], [-0.553, 4.557, 5.814], [-7.057, 4.899, 5.5], [1.957, 4.899, 5.5], [-4.392, 4.437, 5.65], [-7.456, 11.208, 5.65], [-2.935, 19.486, 18.75], [-7.431, 15.561, 18.411], [-10.455, 15.936, 17.912], [-6.005, 18.725, 17.996], [-9.103, 18.653, 18.691], [-12.145, 19.027, 18.804], [-15.023, 17.174, 18.658], [-7.564, 21.466, 18.252], [-11.005, 21.768, 18.05], [-14.903, 19.963, 18.021], [-17.782, 19.752, 18.551], [-13.409, 23.612, 18.138], [-4.268, 15.849, 18.52], [-7.245, 13.83, 21.087], [-5.897, 16.973, 20.981], [-9.107, 16.427, 20.942], [-4.593, 20.204, 21.053], [-7.581, 19.655, 21.023], [-10.789, 19.14, 21.253], [-14.149, 18.635, 21.109], [-12.298, 16.151, 20.815], [-9.524, 22.067, 21.003], [-12.856, 21.581, 20.819], [-16.117, 21.028, 21.024], [-17.419, 17.774, 20.815], [-2.71, 17.417, 21.0], [-2.701, 19.398, 23.549], [-7.292, 15.752, 23.549], [-10.523, 15.231, 23.549], [-5.932, 18.877, 23.549], [-9.163, 18.356, 23.549], [-12.394, 17.835, 23.549], [-15.626, 17.314, 23.549], [-7.804, 21.481, 23.549], [-11.035, 20.96, 23.549], [-14.266, 20.439, 23.549], [-17.497, 19.918, 23.549], [-12.907, 23.564, 23.549], [-4.061, 16.273, 23.549], [-7.121, 13.842, 26.112], [-5.762, 16.967, 26.112], [-8.993, 16.446, 26.112], [-4.402, 20.092, 26.112], [-7.633, 19.571, 26.112], [-10.864, 19.05, 26.112], [-14.096, 18.53, 26.112], [-12.224, 15.925, 26.112], [-9.505, 22.176, 26.112], [-12.736, 21.655, 26.112], [-15.967, 21.134, 26.112], [-17.327, 18.009, 26.112], [-2.53, 17.488, 26.112]]}, "work_of_adhesion_is_capped": "The calculated work to part is larger than the metal's own work of cohesion, so the work of adhesion is the latter. The work to part is the interface's, and a margin of under about 0.1 J/m² doesn't settle which would break first.", "notes_on_the_results": {"known_limit": "The work to part is the strained film's, while the metal's surface energy is the unstrained one. The contact angle, the cap on the work of adhesion and any interface energy therefore mix the two, and may be biased where the strain changes the film's area by over 5%, as it does in this cell. The size of that bias wasn't calculated. ", "warnings": ["The first layer's atoms have moved sideways against one another by 0.6 Å in rms, so that layer has turned or rearranged under the rest of the film, and the results are for that structure. In PET-MAD this placing takes 1.96 J/m² to part, against a median of 1.95 for all 16."]}, "run_times": ["search of a film's placings with PET-MAD (148 atoms): 123 s on 16 vCPUs (AMD EPYC).", "r²SCAN+rVV10 relaxation of a slab, 5 runs (52 to 148 atoms): 39 to 570 s each on 16 vCPUs (AMD EPYC, Intel Xeon)."]}